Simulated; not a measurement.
{"formula": "CoH10As4O16", "space_group": "P-1", "property": "band gap", "method": {"name": "HSE06, without phonons or spin–orbit coupling", "program": "dft", "known_error": "In our tests on 44 magnetic insulators of 3d metals, HSE06 missed the measured gap, mostly an edge of absorption, by 0.7 eV on average, and was usually too wide."}, "notes": ["Whether the gap is direct is judged in the zone of the magnetic cell, which is twice as large as the crystal's primitive cell and folds its bands.", "Excitations within a partly filled d shell can absorb light far below this gap.", "The remaining notes are on the crystal's structure and ground state.", "r²SCAN+U+rVV10 can choose the wrong magnetic order, or give one to a crystal that really has none."], "structure": {"cell": {"a": 5.445, "b": 7.295, "c": 8.205, "alpha": 99.9, "beta": 98.53, "gamma": 92.49}, "sites": [["Co", "1a", 0, 0, 0], ["H", "2i", 0.0085, 0.3627, 0.2401], ["H", "2i", 0.2164, 0.1377, 0.5627], ["H", "2i", 0.3509, 0.3249, 0.9562], ["H", "2i", 0.3832, 0.9036, 0.2648], ["H", "2i", 0.4144, 0.4188, 0.3588], ["As", "2i", 0.0407, 0.3251, 0.7453], ["As", "2i", 0.4221, 0.8313, 0.777], ["O", "2i", 0.0924, 0.2299, 0.5476], ["O", "2i", 0.135, 0.817, 0.823], ["O", "2i", 0.1203, 0.4858, 0.2807], ["O", "2i", 0.1197, 0.8261, 0.1744], ["O", "2i", 0.3155, 0.4082, 0.8705], ["O", "2i", 0.3458, 0.1622, 0.0646], ["O", "2i", 0.4322, 0.6456, 0.6182], ["O", "2i", 0.4494, 0.0266, 0.6868]], "relaxed_in": "r²SCAN+U+rVV10 (U = 2.3 eV on Co)", "starting_structure": "a calculated one from the Open Quantum Materials Database"}, "values": {"band_gap_eV": 4.25, "gap_type": "direct", "least_direct_gap_eV": 4.25, "sizes_of_the_largest_moments_within_atomic_spheres_μB": {"Co": 2.63}}, "ground_state": {"method": "r²SCAN+U+rVV10", "program": "dft", "energy_above_hull_meV_per_atom": 16, "band_gap_eV": 3.31, "magnetic_order": "antiferromagnetic"}, "run_times": {"this_property": ["HSE06 single point with band energies (62 atoms, 12 k-points, bands at 6 k-points, spin-polarised): 73 s on 32 vCPUs (AMD EPYC)."]}}